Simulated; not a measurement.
{"formula": "Zr6PdIn", "space_group": "I4/mmm", "property": "electric field gradients and quadrupole couplings", "method": {"name": "r²SCAN", "program": "our DFT code", "known_error": "In our tests on 74 crystals, 83 quadrupole couplings of various elements lay typically 10% from the measured ones, and within 25% four times in five, though small ones can be far off."}, "notes": ["The gradients are for atoms at rest. Vzz is the tensor's principal value of largest size. A coupling is the size of eQVzz/h, for the isotope's tabulated quadrupole moment Q (Stone, IAEA, INDC(NDS)-0833, 2021). A site's number counts its element's sites in the structure's order.", "Spin–orbit coupling is left out, which can move the gradients at and beside In. In our tests it moved some heavy elements' by next to nothing, and Bi's in Bi₂Se₃ by over half.", "The gradient at Pd is what is left of large parts that cancel. In our repeats of gradients over 0.3 × 10²¹ V/m² that passed our other checks, our DFT code's and VASP's sizes differed by over a quarter at 3 of 36 sites of Pd and 12 of 55 of Pt."], "caution": "Some of these results are doubtful; see the notes after them.", "structure": {"cell": {"a": 4.484, "c": 17.369}, "sites": [["Zr", "4e", 0, 0, 0.2496], ["Zr", "8g", 0, 0.5, 0.1195], ["Pd", "2a", 0, 0, 0], ["In", "2b", 0, 0, 0.5]], "relaxed_in": "r²SCAN", "starting_structure": "a calculated one from the Alexandria database"}, "values": {"sites": {"Zr1": {"Vzz_1e21_V_per_m2": -2.3, "asymmetry": 0.0, "isotope": "91Zr", "quadrupole_coupling_size_MHz": 9.8, "highest_NQR_line_MHz": 2.94}, "Zr2": {"Vzz_1e21_V_per_m2": 0.19, "asymmetry": 0.69, "isotope": "91Zr", "quadrupole_coupling_size_MHz": 0.816, "highest_NQR_line_MHz": 0.227}, "Pd": {"Vzz_1e21_V_per_m2": -3.03, "asymmetry": 0.0, "isotope": "105Pd", "quadrupole_coupling_size_MHz": 48.3, "highest_NQR_line_MHz": 14.5}, "In": {"Vzz_1e21_V_per_m2": -10.5, "asymmetry": 0.0, "Vzz_axis": "along c", "isotope": "115In", "quadrupole_coupling_size_MHz": 196, "highest_NQR_line_MHz": 32.7}}}, "ground_state": {"method": "r²SCAN", "program": "our DFT code", "energy_above_hull_meV_per_atom": 86, "magnetic_order": "none"}, "notes_on_the_results": {"notes": ["By Löwdin's projections, In's p orbital along the axis of Vzz holds 0.92 electrons, and the two across it 0.84 each on average. These counts move charge from anions to cations, so they compare only between sites with like neighbours, and to about 0.03 electron. In our tests an imbalance of under 0.2 electron followed the gradient poorly.", "At Zr1, Zr2 and Pd, a coarser mesh of k-points may change the gradient by up to a quarter, or by 0.04 × 10²¹ V/m² where it is small."]}, "run_times": {"this_property": ["Our DFT code, r²SCAN single point with electric field gradients (8 atoms, 2,352 k-points): 24 s on 16 vCPUs (Intel Xeon).", "Our DFT code, r²SCAN single point with electric field gradients (8 atoms, 1,125 k-points): 11 s on 4 vCPUs (AMD EPYC).", "Our DFT code, r²SCAN single point (8 atoms, 512 k-points): 11 s on 4 vCPUs (AMD EPYC).", "Together these used 7.9 vCPU-minutes."]}}